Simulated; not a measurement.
{"formula": "BaMgIn6", "space_group": "P4/mmm", "property": "Bader charges", "method": {"name": "r²SCAN, with Bader's analysis of the density", "program": "our DFT code", "known_error": "In our tests on over 100 crystals, our DFT code's and VASP's mean charges of an element differed by 0.01 e in the median, and by about 0.3 e at most, in perchlorates, where our DFT code's match a calculation with all the electrons."}, "notes": ["Sites are numbered by element in the order of the structure's list, and are given only where an element's atoms differ by 0.05 e or more.", "A Bader charge is not an oxidation state: in a salt it's usually smaller, and in an alloy it also counts how the atoms share the space.", "Our own script averages the atoms' charges, and gives any maximum of the density on a bond between two like atoms of a non-metal or metalloid to those atoms.", "Electrons between the atoms, as in an electride, count as an atom's unless the density has a maximum there."], "values": {"mean_charges_e": {"Ba": 1.26, "Mg": 1.4, "In": -0.44}, "charges_of_unlike_sites_e": {"In1": -0.29, "In2": -0.52}, "mean_basin_volumes_Å3": {"Ba": 30.7, "Mg": 8.1, "In": 32.2}}, "structure": {"cell": {"a": 5.169, "c": 8.684}, "sites": [["Ba", "1a", 0, 0, 0], ["Mg", "1b", 0, 0, 0.5], ["In", "2h", 0.5, 0.5, 0.162], ["In", "4i", 0, 0.5, 0.327]], "relaxed_in": "r²SCAN", "starting_structure": "a calculated one from the Alexandria database"}, "ground_state": {"method": "r²SCAN", "program": "our DFT code", "energy_above_hull_meV_per_atom": 30, "magnetic_order": "none"}, "run_times": {"this_property": ["Our DFT code, r²SCAN single point with Bader charges (8 atoms, 384 k-points): 20 s on 4 vCPUs (AMD EPYC)."]}}